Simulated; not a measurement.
{"formula": "C32H28CaO14PbS4", "space_group": "C2/m", "property": "Bader charges", "method": {"name": "r²SCAN+rVV10, with Bader's analysis of the density", "program": "our DFT code", "known_error": "In our tests on over 100 crystals, our DFT code's and VASP's mean charges of an element differed by 0.01 e in the median, and by about 0.3 e at most, in perchlorates, where our DFT code's match a calculation with all the electrons."}, "notes": ["Sites are numbered by element in the order of the structure's list, and are given only where an element's atoms differ by 0.05 e or more.", "A Bader charge is not an oxidation state: in a salt it's usually smaller, and in an alloy it also counts how the atoms share the space.", "Our own script averages the atoms' charges, and gives any maximum of the density on a bond between two like atoms of a non-metal or metalloid to those atoms.", "The values leave out spin–orbit coupling.", "The remaining notes are on the crystal's structure and ground state.", "The gap in r²SCAN+rVV10 is typically 20 to 30% too narrow, by our tests."], "values": {"mean_charges_e": {"Ca": 1.67, "Pb": 1.45, "H": 0.1, "C": 0.15, "O": -1.32, "S": 1.96}, "charges_of_unlike_sites_e": {"C1": -0.19, "C2": -0.01, "C3": -0.23, "C4": 1.73, "C5": -0.02, "C6": -0.03, "C7": -0.03, "C8": -0.02, "O1": -1.36, "O2": -1.31, "O3": -1.37, "O4": -1.25, "S1": 2.67, "S2": 1.26}, "mean_basin_volumes_Å3": {"Ca": 11.8, "Pb": 21.4, "H": 6.3, "C": 10.0, "O": 17.6, "S": 10.5}}, "structure": {"cell": {"a": 11.101, "b": 23.36, "c": 8.164, "beta": 128.5}, "sites": [["Ca", "2a", 0, 0, 0], ["Pb", "2c", 0, 0, 0.5], ["H", "8j", 0.042, 0.4426, 0.184], ["H", "8j", -0.0078, 0.2604, 0.8326], ["H", "8j", -0.0279, 0.4472, 0.3321], ["H", "8j", 0.1178, 0.1252, 0.1384], ["H", "8j", 0.1356, 0.4026, 0.4187], ["H", "8j", 0.1379, 0.3393, 0.0989], ["H", "8j", 0.245, 0.2966, 0.6063], ["C", "8j", 0.073, 0.442, 0.3395], ["C", "8j", 0.0783, 0.2857, 0.8423], ["C", "8j", 0.1119, 0.2745, 0.7074], ["C", "8j", 0.1547, 0.0896, 0.8521], ["C", "8j", 0.1581, 0.3293, 0.9881], ["C", "8j", 0.2009, 0.1504, 0.1412], ["C", "8j", 0.2216, 0.3057, 0.7142], ["C", "8j", 0.2329, 0.1383, 1.0043], ["O", "4i", 0.2621, 0, 0.3033], ["O", "8j", 0.0424, 0.0652, 0.829], ["O", "8j", 0.0977, 0.1939, 0.4704], ["O", "8j", 0.2048, 0.0751, 0.757], ["S", "4h", 0, 0.2249, 0.5], ["S", "4i", 0.2969, 0, 0.5154]], "relaxed_in": "r²SCAN+rVV10", "starting_structure": "a measured one from the Crystallography Open Database"}, "ground_state": {"method": "r²SCAN+rVV10", "program": "our DFT code", "energy_above_hull_meV_per_atom": 217, "magnetic_order": "none"}, "run_times": {"this_property": ["Our DFT code, r²SCAN+rVV10 single point with Bader charges (80 atoms, 63 k-points): 51 s on 16 vCPUs (AMD EPYC)."]}}